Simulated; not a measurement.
{"formula": "NbPt3", "space_group": "P2_1/m", "property": "relaxed structure and ground state", "method": {"name": "vdW-DF3-opt2", "program": "VASP 6.6.1", "in_general": "The crystal is relaxed with density functional theory in VASP, a plane-wave PAW code, using vdW-DF3-opt2, a nonlocal van der Waals functional, with spin. DFT starts from a learned potential's guess (PET-MAD or PET-OMat) where that lies near the starting structure, and from the starting structure too where the guess goes far. A few collinear magnetic orders are tried wherever a moment survives, and the relaxation keeps the starting symmetry unless such an order lowers it. All this is at 0 K, for perfectly ordered crystals, without zero-point energy, spin–orbit coupling or a Hubbard U. VASP gives the energies, forces and stresses, and our own optimiser moves the atoms and the cell, with the stress corrected for the finite cutoff."}, "structure": {"cell": {"a": 4.901, "b": 5.572, "c": 9.342, "beta": 100.69}, "sites": [["Nb", "2e", 0.1204, 0.25, 0.3774], ["Nb", "2e", 0.2873, 0.25, 0.8726], ["Pt", "2e", 0.7073, 0.25, 0.128], ["Pt", "2e", 0.8909, 0.25, 0.6244], ["Pt", "4f", 0.2081, 0.0015, 0.1229], ["Pt", "4f", 0.3804, 0.5008, 0.6258]], "relaxed_in": "vdW-DF3-opt2", "starting_structure": "a calculated one from the Materials Project", "before_relaxation": {"space_group": "P2_1/m", "cell": {"a": 4.908, "b": 5.582, "c": 9.37, "beta": 100.65}, "sites": [["Nb", "2e", 0.1201, 0.25, 0.3779], ["Nb", "2e", 0.2867, 0.25, 0.8724], ["Pt", "2e", 0.7069, 0.25, 0.1278], ["Pt", "2e", 0.8907, 0.25, 0.6246], ["Pt", "4f", 0.2083, 0.0016, 0.1228], ["Pt", "4f", 0.3809, 0.5009, 0.6259]]}}, "values": {"volume_Å3_per_atom": 15.67, "density_g_per_cm3": 17.97, "formation_energy_eV_per_atom": -0.688, "band_gap_eV": 0.0, "magnetic_order": "none"}, "notes_on_the_results": {"notes": ["Relaxed NbPt₃: space group P2_1/m, 16 atoms in the primitive cell, 15.67 Å³ per atom, 17.97 g/cm³", "Neighbours: Nb1 has 12 Pt at 2.75 to 2.85 Å [anticuboctahedron]. Nb2 has 12 Pt at 2.74 to 2.85 Å [cuboctahedron]. Pt1 has 4 Nb (3 at 2.79 and 1 at 2.85 Å) and 8 Pt (2 at 2.79, 2 at 2.80 and 4 at 2.83 Å) [cuboctahedron]. Pt2 has 4 Nb (1 at 2.74, 1 at 2.75 and 2 at 2.79 Å) and 8 Pt at 2.77 to 2.87 Å [anticuboctahedron]. Pt3 has 8 Pt at 2.77 to 2.86 Å and 4 Nb (2 at 2.81, 1 at 2.84 and 1 at 2.85 Å) [cuboctahedron]. Pt4 has 8 Pt at 2.77 to 2.87 Å and 4 Nb (2 at 2.80 and 2 at 2.82 Å) [anticuboctahedron]. The shortest Nb–Nb distance is 3.93 Å.", "Formation energy: −0.688 eV per atom, from bcc Nb (space group Im-3m) and fcc Pt (space group Fm-3m).", "Magnetism: no moments. No lower state came from starting with parallel spins.", "Band gap (vdW-DF3-opt2): none, so it is a metal. The density of states at the Fermi level, averaged over about 0.1 eV, is 0.45 per eV per atom."]}, "run_times": {"this_calculation": ["VASP, vdW-DF3-opt2 single point, 4 runs (16 atoms): from 74 s (24 k-points, spin-polarised, light settings) to 5.2 min (108 k-points, light settings) on 32 vCPUs (AMD EPYC), summing to 14 min.", "The learned potential PET-OMat, finite-difference Hessian to precondition DFT's relaxation (16 atoms): 11 s on 4 vCPUs (AMD EPYC).", "VASP, vdW-DF3-opt2 relaxation (16 atoms, 90 k-points, 3 steps): 6.4 min on 32 vCPUs (AMD EPYC).", "VASP, vdW-DF3-opt2 single point with band energies (16 atoms, 192 k-points, bands at 168 k-points): 21 min on 32 vCPUs (AMD EPYC).", "Together these used 22 vCPU-hours."]}}